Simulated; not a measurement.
{"subject": "A step of wet etching: the Si–N bond of Si(NH₂)₂(OH)–NHSiH₃, attacked in water by water, with 6 further water molecules", "context": "The cluster is a free molecule that stands for one site of silicon nitride, with no lattice to hold it. The etchant is met in rinses and every aqueous bath. Clusters and etchants are crossed systematically, so this needn't be a workable etch, and one step's rate isn't a film's etch rate.", "cluster_smiles": "N[Si:1](N)(O)[NH:2][SiH3]", "etchant_smiles": "[OH2:3]", "numbered_atoms": "1 is the centre, 2 leaves it, and 3 or an atom like it attacks. Protons on N, O, S and halogens are free to move, so the names are of the starting forms.", "total_charge": 0, "method": {"search": "A learned potential (OrbMol-v2), with a correction for the solvent that we fitted to DFT, searched at random for the complexes, intermediates and saddles, with protons passing directly or by way of the other molecules. It kept only paths on which the named etchant breaks the named bond, though a water may bind the centre too, and which leave the cluster's other bonds whole. So an attack by another of the molecules, on another bond or on a capping group may be faster. Most of that search ran on a quicker network that we taught to copy the potential, which then refined the lowest. All structures are closed shells, so no path by way of radicals, or of the solid's own electrons and holes, was searched.", "structures_and_vibrations": "B3LYP-D4 in PySCF, in a C-PCM continuum of water with SMD's radii (but at least 2 Å for metals), then converged the lowest candidates, followed each saddle downhill to both its ends by relaxations in short steps, and gave the vibrations, by differences of its forces. Its basis is def2-SVP on H to F, and def2-TZVP on heavier atoms without the main groups' f functions, with diffuse functions on N, chalcogens and halogens. Every structure, vibration and energy here is from DFT or beyond. ", "energies": "Final energies are single points by PySCF, in the def2-TZVPD basis with density fitting, in SMD's continuum of water at 25 °C, with SMD18's radii for Br and I and at least 2 Å for each metal. Elements past Kr have def2's scalar-relativistic core potentials, and there is no other relativity, no spin–orbit coupling and no counterpoise correction. The second continuum is C-PCM, with 1.2 times the van der Waals radii (1.32 Å for H, and at least 2.4 Å for metals) and no surface tensions. The values in a vacuum are on the same structures. There most ions with two or more negative charges don't bind their last electrons, which only the basis holds in. CCSD(T) is a composite estimate of its basis limit in a vacuum, with ωB97M-V's solvation energy added: Hartree–Fock in quadruple zeta, MP2's correlation extrapolated from triple and quadruple zeta (both by PySCF), and Psi4's DLPNO-CCSD(T) less its local MP2 in triple zeta, with its normal cut-offs, but for a tight one on pairs and looser ones on triples. The bases are jun-cc-pV(n+d)Z for H, B to F and Al to Cl, cc-pwCVnZ for the d block, and aug-cc-pwCVnZ less its highest diffuse shell for the heavier p block, with core potentials from Cu on. The d block's outer cores and the heavier p block's d shells are correlated, and other cores are frozen. On 14 small reactions of ours, the local approximation was 0.014 eV (0.6% of their mean size) from canonical CCSD(T) on average, and at most 0.04 eV (3%), and bound every complex a little too weakly.", "charges_and_bond_orders": "Charges, Wiberg's bond orders (both in intrinsic atomic orbitals) and frontier levels are ωB97M-V's in SMD. Atoms are numbered by their lines in that point's own structure, and angles are in degrees.", "free_energies": "A free energy adds to each method's energy the zero-point and thermal terms of a rigid rotor and harmonic oscillator, with Grimme's free-rotor entropy for soft modes, at 1 mol/L. Each state is the lowest arrangement that was found for it, with no symmetry number or entropy of conformers, so values are for one bond. Changes of conformer and of hydrogen bonds, the moves of protons away from an intermediate's centre or within the reactants' and products' complexes, and a metal's uptake of water are all taken to be fast.", "barriers_and_rates": "The barrier is the largest rise in free energy along the path, from the separate reactants, their complex, or any intermediate that is reached before that rise's top. B3LYP-D4, with estimated thermal terms, judges which minima off the path are so reached. But where such a minimum seemed deep enough to raise the barrier, and its way in lay within about 30 kJ/mol of that top, ωB97M-V at 25 °C settles it for all methods. Every method's barrier is along the path that is lowest by ωB97M-V, which needn't be its own lowest. Rates are Eyring's, with no tunnelling or recrossing. The continuum is that of pure water at 25 °C at every temperature, which is a rough stand-in for a hot or concentrated bath, and its own entropy is counted in the energy. Bringing molecules together costs a gas's entropy here, so a barrier from the separate reactants probably grows too fast with temperature, by roughly 15 kJ/mol in 100 K, and these rates give no reliable activation energy."}, "known_errors": "These calculations missed their check against measurements, in every method. On 31 measured rates of molecules in water, ωB97M-V's barriers are 13 kJ/mol (17%) off on average, which is over a hundredfold in rate. It orders 49 of 53 clearly different pairs of molecules' rates rightly, but its differences are about as far off as the measured ones are large. Against 19 etch rates of Si, Ge and their compounds, each taken as one site's barrier, it's 27 kJ/mol (30%) off, and orders only 16 of 21 clear pairs rightly, so it doesn't predict selectivities. Its 22 activation energies are 30 kJ/mol (51%) too low on average. No molecule tested an oxidation, fluoride's attack on Si, or any bond of Si or Ge but Si–O, and nothing tested HfO₂, ZrO₂, a low-k film or any III–V compound but AlN. For Si–N bonds, ωB97M-V's barriers are 38 kJ/mol (40%) too low on average against six etch rates of silicon nitride, and they wrongly make it faster than silica in dilute HF. In our own tests, three new searches in place of the one, with an earlier and less thorough way of following them up, moved 102 barriers by 4 kJ/mol (6%) on average, 13 of them by over 10, and by at most 26. Converging and vibrating the structures again in a triple-zeta basis on every atom moved 21 smaller cases' barriers by 1.2 kJ/mol (1.4%) on average, and by at most 4. The forces leave out the grid's response. Adding it, on a finer grid, moved 34 structures' free energies by 0.3 kJ/mol on average (0.4% of a typical barrier), and by at most 3.", "separate_reactants": {"about": "The zero of every level is the cluster alone at 1 mol/L, and the etchant together with its waters at 7.9 mol/L, which is pure water's 55.3 shared among such clusters, each in the continuum.", "cluster": {"centre": "Si2", "centre's_charge": 1.8, "centre's_neighbours": [{"atoms": "Si2–N5", "group": "NH(Si), which leaves", "length_ang": 1.723, "bond_order": 0.75, "charge": -1.21, "hydrogen_bonds_accepted": 0}, {"atoms": "Si2–N1", "group": "NH₂", "length_ang": 1.705, "bond_order": 0.84, "charge": -1.05, "hydrogen_bonds_accepted": 0, "angle_from_the_leaving_atom": 107}, {"atoms": "Si2–N3", "group": "NH₂", "length_ang": 1.713, "bond_order": 0.81, "charge": -1.06, "hydrogen_bonds_accepted": 0, "angle_from_the_leaving_atom": 121}, {"atoms": "Si2–O4", "group": "OH", "length_ang": 1.667, "bond_order": 0.7, "charge": -0.92, "hydrogen_bonds_accepted": 0, "angle_from_the_leaving_atom": 100}], "highest_filled_eV": -9.376, "lowest_empty_eV": 0.776}, "etchant_with_its_waters": {"molecules": "7 H₂O", "highest_filled_eV": -11.264}}, "mechanism": "associative: the centre takes a new group, and the bond breaks afterwards", "lowest_path_found": [{"point": "the reactants' complex", "molecules": "Si₂H₉N₃O + 7 H₂O", "free_energy_at_25_C_kJ_per_mol": {"ωB97M-V": 15.8, "PBE0-D3(BJ)": 2.5, "r²SCAN-D4": 2.0, "LC-ωPBE-D3(BJ)": 10.1, "ωB97M-V in C-PCM": 24.1}, "energy_without_thermal_terms_by_ωB97M-V_kJ_per_mol": -47.6, "centre": "Si2", "centre's_charge": 1.79, "centre's_neighbours": [{"atoms": "Si2–N5", "group": "NH(Si), which leaves", "length_ang": 1.716, "bond_order": 0.78, "charge": -1.2, "hydrogen_bonds_accepted": 0}, {"atoms": "Si2–N1", "group": "NH₃", "length_ang": 1.851, "bond_order": 0.52, "charge": -0.8, "hydrogen_bonds_accepted": 0, "angle_from_the_leaving_atom": 105}, {"atoms": "Si2–N3", "group": "NH₂", "length_ang": 1.727, "bond_order": 0.78, "charge": -1.02, "hydrogen_bonds_accepted": 1, "angle_from_the_leaving_atom": 113}, {"atoms": "Si2–O4", "group": "O", "length_ang": 1.581, "bond_order": 0.98, "charge": -1.02, "hydrogen_bonds_accepted": 3, "angle_from_the_leaving_atom": 114}]}, {"point": "saddle 1", "what": "Between the two ends of its descents, Si2–O13 forms.", "unstable_mode_per_cm": "140i", "that_mode_mostly_changes": ["Si2–O13"], "free_energy_at_25_C_kJ_per_mol": {"ωB97M-V": 47.4, "PBE0-D3(BJ)": 43.9, "r²SCAN-D4": 36.5, "LC-ωPBE-D3(BJ)": 44.3, "ωB97M-V in C-PCM": 57.7}, "energy_without_thermal_terms_by_ωB97M-V_kJ_per_mol": -19.5, "note": "By ωB97M-V, with the thermal terms, it lies under a neighbouring minimum, and so is no barrier from that side.", "centre": "Si2", "centre's_charge": 1.75, "centre's_neighbours": [{"atoms": "Si2–N5", "group": "NH(Si), which leaves", "length_ang": 1.724, "bond_order": 0.76, "charge": -1.19, "hydrogen_bonds_accepted": 0}, {"atoms": "Si2–N1", "group": "NH₃", "length_ang": 1.928, "bond_order": 0.47, "charge": -0.76, "hydrogen_bonds_accepted": 0, "angle_from_the_leaving_atom": 96}, {"atoms": "Si2–N3", "group": "NH₂", "length_ang": 1.74, "bond_order": 0.77, "charge": -1.0, "hydrogen_bonds_accepted": 1, "angle_from_the_leaving_atom": 117}, {"atoms": "Si2–O4", "group": "O", "length_ang": 1.592, "bond_order": 0.94, "charge": -1.02, "hydrogen_bonds_accepted": 3, "angle_from_the_leaving_atom": 120}, {"atoms": "Si2–O13", "group": "OH₂", "length_ang": 2.364, "bond_order": 0.18, "charge": -0.75, "hydrogen_bonds_accepted": 0, "angle_from_the_leaving_atom": 84}]}, {"point": "intermediate 1", "what": "an adduct", "molecules": "Si₂H₁₁N₃O₂ + 6 H₂O", "free_energy_at_25_C_kJ_per_mol": {"ωB97M-V": 49.0, "PBE0-D3(BJ)": 39.7, "r²SCAN-D4": 30.6, "LC-ωPBE-D3(BJ)": 45.6, "ωB97M-V in C-PCM": 54.4}, "energy_without_thermal_terms_by_ωB97M-V_kJ_per_mol": -29.1, "centre": "Si2", "centre's_charge": 1.74, "centre's_neighbours": [{"atoms": "Si2–N5", "group": "NH(Si), which leaves", "length_ang": 1.741, "bond_order": 0.74, "charge": -1.19, "hydrogen_bonds_accepted": 0}, {"atoms": "Si2–N1", "group": "NH₃", "length_ang": 2.005, "bond_order": 0.41, "charge": -0.77, "hydrogen_bonds_accepted": 0, "angle_from_the_leaving_atom": 92}, {"atoms": "Si2–N3", "group": "NH₂", "length_ang": 1.76, "bond_order": 0.72, "charge": -1.0, "hydrogen_bonds_accepted": 1, "angle_from_the_leaving_atom": 118}, {"atoms": "Si2–O4", "group": "O", "length_ang": 1.601, "bond_order": 0.93, "charge": -1.07, "hydrogen_bonds_accepted": 2, "angle_from_the_leaving_atom": 121}, {"atoms": "Si2–O13", "group": "OH₂", "length_ang": 1.996, "bond_order": 0.34, "charge": -0.72, "hydrogen_bonds_accepted": 0, "angle_from_the_leaving_atom": 87}]}, {"point": "saddle 2", "what": "Between the two ends of its descents, H18 moves from O11 to O4.", "unstable_mode_per_cm": "756i", "that_mode_mostly_changes": ["O11–H18", "O4–H18"], "free_energy_at_25_C_kJ_per_mol": {"ωB97M-V": 49.0, "PBE0-D3(BJ)": 35.2, "r²SCAN-D4": 24.8, "LC-ωPBE-D3(BJ)": 40.4, "ωB97M-V in C-PCM": 53.9}, "energy_without_thermal_terms_by_ωB97M-V_kJ_per_mol": -15.8, "note": "By ωB97M-V, with the thermal terms, it lies under a neighbouring minimum, and so is no barrier from that side.", "centre": "Si2", "centre's_charge": 1.75, "centre's_neighbours": [{"atoms": "Si2–N5", "group": "NH(Si), which leaves", "length_ang": 1.737, "bond_order": 0.75, "charge": -1.19, "hydrogen_bonds_accepted": 0}, {"atoms": "Si2–N1", "group": "NH₃", "length_ang": 1.995, "bond_order": 0.42, "charge": -0.76, "hydrogen_bonds_accepted": 0, "angle_from_the_leaving_atom": 92}, {"atoms": "Si2–N3", "group": "NH₂", "length_ang": 1.755, "bond_order": 0.73, "charge": -1.0, "hydrogen_bonds_accepted": 1, "angle_from_the_leaving_atom": 120}, {"atoms": "Si2–O4", "group": "OH", "length_ang": 1.624, "bond_order": 0.84, "charge": -0.99, "hydrogen_bonds_accepted": 1, "angle_from_the_leaving_atom": 121}, {"atoms": "Si2–O13", "group": "OH₂", "length_ang": 1.931, "bond_order": 0.39, "charge": -0.72, "hydrogen_bonds_accepted": 0, "angle_from_the_leaving_atom": 88}], "other_changing_bonds": [{"atoms": "O4–H18", "length_ang": 1.185, "bond_order": 0.45}, {"atoms": "O11–H18", "length_ang": 1.235, "bond_order": 0.41}]}, {"point": "intermediate 2", "what": "an adduct", "molecules": "Si₂H₁₂N₃O₂⁺ + OH⁻ + 5 H₂O", "free_energy_at_25_C_kJ_per_mol": {"ωB97M-V": 50.6, "PBE0-D3(BJ)": 36.8, "r²SCAN-D4": 27.2, "LC-ωPBE-D3(BJ)": 41.5, "ωB97M-V in C-PCM": 55.6}, "energy_without_thermal_terms_by_ωB97M-V_kJ_per_mol": -20.0, "centre": "Si2", "centre's_charge": 1.76, "centre's_neighbours": [{"atoms": "Si2–N5", "group": "NH(Si), which leaves", "length_ang": 1.732, "bond_order": 0.76, "charge": -1.19, "hydrogen_bonds_accepted": 0}, {"atoms": "Si2–N1", "group": "NH₃", "length_ang": 1.985, "bond_order": 0.43, "charge": -0.76, "hydrogen_bonds_accepted": 0, "angle_from_the_leaving_atom": 92}, {"atoms": "Si2–N3", "group": "NH₂", "length_ang": 1.75, "bond_order": 0.74, "charge": -1.01, "hydrogen_bonds_accepted": 1, "angle_from_the_leaving_atom": 121}, {"atoms": "Si2–O4", "group": "OH", "length_ang": 1.65, "bond_order": 0.76, "charge": -0.93, "hydrogen_bonds_accepted": 1, "angle_from_the_leaving_atom": 120}, {"atoms": "Si2–O13", "group": "OH₂", "length_ang": 1.885, "bond_order": 0.42, "charge": -0.72, "hydrogen_bonds_accepted": 0, "angle_from_the_leaving_atom": 90}]}, {"point": "saddle 3", "what": "Between the two ends of its descents, H23 moves from O7 to O11 and H36 moves from O13 to O7.", "unstable_mode_per_cm": "801i", "that_mode_mostly_changes": ["O11–H23", "O7–H23"], "free_energy_at_25_C_kJ_per_mol": {"ωB97M-V": 45.2, "PBE0-D3(BJ)": 29.0, "r²SCAN-D4": 17.5, "LC-ωPBE-D3(BJ)": 34.3, "ωB97M-V in C-PCM": 50.0}, "energy_without_thermal_terms_by_ωB97M-V_kJ_per_mol": -16.8, "note": "By ωB97M-V, with the thermal terms, it lies under a neighbouring minimum, and so is no barrier from that side.", "centre": "Si2", "centre's_charge": 1.76, "centre's_neighbours": [{"atoms": "Si2–N5", "group": "NH(Si), which leaves", "length_ang": 1.733, "bond_order": 0.76, "charge": -1.18, "hydrogen_bonds_accepted": 0}, {"atoms": "Si2–N1", "group": "NH₃", "length_ang": 1.999, "bond_order": 0.42, "charge": -0.76, "hydrogen_bonds_accepted": 0, "angle_from_the_leaving_atom": 91}, {"atoms": "Si2–N3", "group": "NH₂", "length_ang": 1.752, "bond_order": 0.74, "charge": -1.0, "hydrogen_bonds_accepted": 1, "angle_from_the_leaving_atom": 122}, {"atoms": "Si2–O4", "group": "OH", "length_ang": 1.662, "bond_order": 0.73, "charge": -0.91, "hydrogen_bonds_accepted": 1, "angle_from_the_leaving_atom": 120}, {"atoms": "Si2–O13", "group": "OH₂", "length_ang": 1.845, "bond_order": 0.46, "charge": -0.75, "hydrogen_bonds_accepted": 0, "angle_from_the_leaving_atom": 90}], "other_changing_bonds": [{"atoms": "O7–H23", "length_ang": 1.162, "bond_order": 0.48}, {"atoms": "O7–H36", "length_ang": 1.373, "bond_order": 0.29}, {"atoms": "O11–H23", "length_ang": 1.265, "bond_order": 0.39}, {"atoms": "O13–H36", "length_ang": 1.093, "bond_order": 0.55}]}, {"point": "intermediate 3", "what": "an adduct", "molecules": "Si₂H₁₁N₃O₂ + 6 H₂O", "free_energy_at_25_C_kJ_per_mol": {"ωB97M-V": -8.6, "PBE0-D3(BJ)": -13.2, "r²SCAN-D4": -19.5, "LC-ωPBE-D3(BJ)": -10.3, "ωB97M-V in C-PCM": -7.2}, "energy_without_thermal_terms_by_ωB97M-V_kJ_per_mol": -87.8, "centre": "Si2", "centre's_charge": 1.76, "centre's_neighbours": [{"atoms": "Si2–N5", "group": "NH(Si), which leaves", "length_ang": 1.739, "bond_order": 0.75, "charge": -1.18, "hydrogen_bonds_accepted": 0}, {"atoms": "Si2–N1", "group": "NH₃", "length_ang": 2.048, "bond_order": 0.39, "charge": -0.76, "hydrogen_bonds_accepted": 0, "angle_from_the_leaving_atom": 89}, {"atoms": "Si2–N3", "group": "NH₂", "length_ang": 1.759, "bond_order": 0.73, "charge": -1.0, "hydrogen_bonds_accepted": 1, "angle_from_the_leaving_atom": 122}, {"atoms": "Si2–O4", "group": "OH", "length_ang": 1.69, "bond_order": 0.68, "charge": -0.9, "hydrogen_bonds_accepted": 1, "angle_from_the_leaving_atom": 118}, {"atoms": "Si2–O13", "group": "OH", "length_ang": 1.751, "bond_order": 0.58, "charge": -0.9, "hydrogen_bonds_accepted": 1, "angle_from_the_leaving_atom": 95}]}, {"point": "saddle 4", "what": "Between the two ends of its descents, H29 moves from O10 to N5.", "unstable_mode_per_cm": "933i", "that_mode_mostly_changes": ["O10–H29", "N5–H29"], "free_energy_at_25_C_kJ_per_mol": {"ωB97M-V": 26.9, "PBE0-D3(BJ)": 17.9, "r²SCAN-D4": 6.8, "LC-ωPBE-D3(BJ)": 18.5, "ωB97M-V in C-PCM": 33.4}, "energy_without_thermal_terms_by_ωB97M-V_kJ_per_mol": -32.6, "centre": "Si2", "centre's_charge": 1.76, "centre's_neighbours": [{"atoms": "Si2–N5", "group": "NH₂(Si), which leaves", "length_ang": 1.884, "bond_order": 0.53, "charge": -1.04, "hydrogen_bonds_accepted": 0}, {"atoms": "Si2–N1", "group": "NH₂", "length_ang": 1.715, "bond_order": 0.83, "charge": -1.04, "hydrogen_bonds_accepted": 0, "angle_from_the_leaving_atom": 95}, {"atoms": "Si2–N3", "group": "NH₃", "length_ang": 2.023, "bond_order": 0.41, "charge": -0.76, "hydrogen_bonds_accepted": 0, "angle_from_the_leaving_atom": 177}, {"atoms": "Si2–O4", "group": "OH", "length_ang": 1.681, "bond_order": 0.69, "charge": -0.91, "hydrogen_bonds_accepted": 0, "angle_from_the_leaving_atom": 88}, {"atoms": "Si2–O9", "group": "OH", "length_ang": 1.677, "bond_order": 0.69, "charge": -0.9, "hydrogen_bonds_accepted": 1, "angle_from_the_leaving_atom": 96}], "other_changing_bonds": [{"atoms": "N5–H29", "length_ang": 1.238, "bond_order": 0.49}, {"atoms": "O10–H29", "length_ang": 1.291, "bond_order": 0.37}]}, {"point": "intermediate 4", "what": "an adduct", "molecules": "Si₂H₁₂N₃O₂⁺ + OH⁻ + 5 H₂O", "free_energy_at_25_C_kJ_per_mol": {"ωB97M-V": 23.7, "PBE0-D3(BJ)": 15.0, "r²SCAN-D4": 5.9, "LC-ωPBE-D3(BJ)": 14.2, "ωB97M-V in C-PCM": 37.7}, "energy_without_thermal_terms_by_ωB97M-V_kJ_per_mol": -48.9, "centre": "Si2", "centre's_charge": 1.77, "centre's_neighbours": [{"atoms": "Si2–N5", "group": "NH₂(Si), which leaves", "length_ang": 1.966, "bond_order": 0.45, "charge": -0.93, "hydrogen_bonds_accepted": 0}, {"atoms": "Si2–N1", "group": "NH₂", "length_ang": 1.735, "bond_order": 0.77, "charge": -1.01, "hydrogen_bonds_accepted": 1, "angle_from_the_leaving_atom": 91}, {"atoms": "Si2–N3", "group": "NH₃", "length_ang": 1.985, "bond_order": 0.44, "charge": -0.76, "hydrogen_bonds_accepted": 0, "angle_from_the_leaving_atom": 178}, {"atoms": "Si2–O4", "group": "OH", "length_ang": 1.68, "bond_order": 0.68, "charge": -0.87, "hydrogen_bonds_accepted": 1, "angle_from_the_leaving_atom": 87}, {"atoms": "Si2–O9", "group": "OH", "length_ang": 1.641, "bond_order": 0.78, "charge": -0.94, "hydrogen_bonds_accepted": 1, "angle_from_the_leaving_atom": 94}]}, {"point": "saddle 5", "what": "Between the two ends of its descents, H24 moves from O9 to O13.", "unstable_mode_per_cm": "370i", "that_mode_mostly_changes": ["O13–H24", "O9–H24"], "free_energy_at_25_C_kJ_per_mol": {"ωB97M-V": 21.0, "PBE0-D3(BJ)": 11.6, "r²SCAN-D4": 1.7, "LC-ωPBE-D3(BJ)": 11.2, "ωB97M-V in C-PCM": 35.2}, "energy_without_thermal_terms_by_ωB97M-V_kJ_per_mol": -48.3, "note": "By ωB97M-V, with the thermal terms, it lies under a neighbouring minimum, and so is no barrier from that side.", "centre": "Si2", "centre's_charge": 1.76, "centre's_neighbours": [{"atoms": "Si2–N5", "group": "NH₂(Si), which leaves", "length_ang": 1.978, "bond_order": 0.44, "charge": -0.93, "hydrogen_bonds_accepted": 0}, {"atoms": "Si2–N1", "group": "NH₂", "length_ang": 1.738, "bond_order": 0.77, "charge": -1.01, "hydrogen_bonds_accepted": 1, "angle_from_the_leaving_atom": 91}, {"atoms": "Si2–N3", "group": "NH₃", "length_ang": 1.989, "bond_order": 0.43, "charge": -0.76, "hydrogen_bonds_accepted": 0, "angle_from_the_leaving_atom": 177}, {"atoms": "Si2–O4", "group": "OH", "length_ang": 1.682, "bond_order": 0.68, "charge": -0.87, "hydrogen_bonds_accepted": 1, "angle_from_the_leaving_atom": 86}, {"atoms": "Si2–O9", "group": "OH", "length_ang": 1.63, "bond_order": 0.81, "charge": -0.96, "hydrogen_bonds_accepted": 1, "angle_from_the_leaving_atom": 94}], "other_changing_bonds": [{"atoms": "O9–H24", "length_ang": 1.127, "bond_order": 0.51}, {"atoms": "O13–H24", "length_ang": 1.314, "bond_order": 0.35}]}, {"point": "intermediate 5", "what": "an adduct", "molecules": "Si₂H₁₁N₃O₂ + 6 H₂O", "free_energy_at_25_C_kJ_per_mol": {"ωB97M-V": 12.1, "PBE0-D3(BJ)": 6.5, "r²SCAN-D4": -0.2, "LC-ωPBE-D3(BJ)": 4.1, "ωB97M-V in C-PCM": 26.9}, "energy_without_thermal_terms_by_ωB97M-V_kJ_per_mol": -56.1, "centre": "Si2", "centre's_charge": 1.75, "centre's_neighbours": [{"atoms": "Si2–N5", "group": "NH₂(Si), which leaves", "length_ang": 2.012, "bond_order": 0.4, "charge": -0.93, "hydrogen_bonds_accepted": 0}, {"atoms": "Si2–N1", "group": "NH₂", "length_ang": 1.725, "bond_order": 0.81, "charge": -1.04, "hydrogen_bonds_accepted": 0, "angle_from_the_leaving_atom": 89}, {"atoms": "Si2–N3", "group": "NH₃", "length_ang": 2.011, "bond_order": 0.41, "charge": -0.76, "hydrogen_bonds_accepted": 0, "angle_from_the_leaving_atom": 173}, {"atoms": "Si2–O4", "group": "OH", "length_ang": 1.692, "bond_order": 0.67, "charge": -0.89, "hydrogen_bonds_accepted": 1, "angle_from_the_leaving_atom": 86}, {"atoms": "Si2–O9", "group": "O", "length_ang": 1.612, "bond_order": 0.86, "charge": -1.03, "hydrogen_bonds_accepted": 3, "angle_from_the_leaving_atom": 94}], "imaginary_modes_counted_as_real_per_cm": ["67i"]}, {"point": "saddle 6", "what": "Between the two ends of its descents, Si2–N5 breaks.", "unstable_mode_per_cm": "155i", "that_mode_mostly_changes": ["Si2–N5"], "free_energy_at_25_C_kJ_per_mol": {"ωB97M-V": 7.1, "PBE0-D3(BJ)": 3.5, "r²SCAN-D4": -3.6, "LC-ωPBE-D3(BJ)": 0.7, "ωB97M-V in C-PCM": 25.0}, "energy_without_thermal_terms_by_ωB97M-V_kJ_per_mol": -51.7, "note": "By ωB97M-V, with the thermal terms, it lies under a neighbouring minimum, and so is no barrier from that side.", "centre": "Si2", "centre's_charge": 1.77, "centre's_neighbours": [{"atoms": "Si2–N5", "group": "NH₂(Si), which leaves", "length_ang": 2.39, "bond_order": 0.22, "charge": -0.96, "hydrogen_bonds_accepted": 0}, {"atoms": "Si2–N1", "group": "NH₂", "length_ang": 1.738, "bond_order": 0.76, "charge": -1.0, "hydrogen_bonds_accepted": 1, "angle_from_the_leaving_atom": 83}, {"atoms": "Si2–N3", "group": "NH₃", "length_ang": 1.918, "bond_order": 0.47, "charge": -0.77, "hydrogen_bonds_accepted": 0, "angle_from_the_leaving_atom": 174}, {"atoms": "Si2–O4", "group": "O", "length_ang": 1.597, "bond_order": 0.91, "charge": -1.03, "hydrogen_bonds_accepted": 3, "angle_from_the_leaving_atom": 87}, {"atoms": "Si2–O9", "group": "OH", "length_ang": 1.651, "bond_order": 0.75, "charge": -0.93, "hydrogen_bonds_accepted": 0, "angle_from_the_leaving_atom": 85}]}, {"point": "the products' complex", "molecules": "SiH₈N₂O₃ + SiH₅N + 5 H₂O", "free_energy_at_25_C_kJ_per_mol": {"ωB97M-V": -44.2, "PBE0-D3(BJ)": -46.4, "r²SCAN-D4": -61.3, "LC-ωPBE-D3(BJ)": -47.9, "ωB97M-V in C-PCM": -26.6}, "energy_without_thermal_terms_by_ωB97M-V_kJ_per_mol": -118.4, "centre": "Si2", "centre's_charge": 1.8, "centre's_neighbours": [{"atoms": "Si2–N5", "group": "NH₂(Si), which leaves", "length_ang": 4.05, "bond_order": 0, "charge": -1.0, "hydrogen_bonds_accepted": 1}, {"atoms": "Si2–N1", "group": "NH₃", "length_ang": 2.005, "bond_order": 0.41, "charge": -0.76, "hydrogen_bonds_accepted": 0}, {"atoms": "Si2–N3", "group": "NH₃", "length_ang": 2.001, "bond_order": 0.4, "charge": -0.76, "hydrogen_bonds_accepted": 0}, {"atoms": "Si2–O4", "group": "OH", "length_ang": 1.683, "bond_order": 0.69, "charge": -0.93, "hydrogen_bonds_accepted": 0}, {"atoms": "Si2–O9", "group": "OH", "length_ang": 1.665, "bond_order": 0.71, "charge": -0.94, "hydrogen_bonds_accepted": 0}, {"atoms": "Si2–O11", "group": "O", "length_ang": 1.599, "bond_order": 0.93, "charge": -1.1, "hydrogen_bonds_accepted": 2}]}], "barrier": {"at_25_C_kJ_per_mol": {"ωB97M-V": 50.6, "PBE0-D3(BJ)": 43.9, "r²SCAN-D4": 36.5, "LC-ωPBE-D3(BJ)": 45.6, "ωB97M-V in C-PCM": 57.7}, "range_over_the_methods_kJ_per_mol": 21.2, "that_range_as_percent_of_ωB97M-V's_barrier": 42, "by_ωB97M-V_it_runs": "from the separate reactants to intermediate 2", "its_parts_by_ωB97M-V_kJ_per_mol": {"energy_in_a_vacuum": 30.7, "the_continuum": -50.7, "zero_point_energy": 15.6, "thermal_enthalpy": -7.0, "minus_T_times_entropy": 62.0}, "the_same_rise_by_the_structures'_B3LYP-D4_kJ_per_mol": 45.9}, "rates": [{"celsius": 25, "barrier_by_ωB97M-V_kJ_per_mol": 50.6, "log10_of_the_rate_per_second_in_pure_water": {"ωB97M-V": 3.9, "PBE0-D3(BJ)": 5.1, "r²SCAN-D4": 6.4, "LC-ωPBE-D3(BJ)": 4.8, "ωB97M-V in C-PCM": 2.7}}, {"celsius": 80, "barrier_by_ωB97M-V_kJ_per_mol": 62.3, "log10_of_the_rate_per_second_in_pure_water": {"ωB97M-V": 3.6, "PBE0-D3(BJ)": 4.8, "r²SCAN-D4": 5.9, "LC-ωPBE-D3(BJ)": 4.4, "ωB97M-V in C-PCM": 2.8}}, {"celsius": 160, "barrier_by_ωB97M-V_kJ_per_mol": 79.7, "log10_of_the_rate_per_second_in_pure_water": {"ωB97M-V": 3.3, "PBE0-D3(BJ)": 4.5, "r²SCAN-D4": 5.4, "LC-ωPBE-D3(BJ)": 4.0, "ωB97M-V in C-PCM": 2.7}}], "net_reaction": {"about": "That bond's reaction with the neutral reagent, between separate molecules in the continuum with no explicit water, each at 1 mol/L but for water, which is pure. Against eight measured equilibria, ωB97M-V's net reactions are 28 kJ/mol (109%) too favourable for the four in which HF replaces a borate's OH, and 6 (47%) off on average for the rest.", "smiles": "N[Si](N)(O)N[SiH3] + O >> N[SiH3] + N[Si](N)(O)O", "free_energy_at_25_C_kJ_per_mol": {"ωB97M-V": -39.7, "PBE0-D3(BJ)": -37.1, "r²SCAN-D4": -42.0, "LC-ωPBE-D3(BJ)": -36.2, "CCSD(T)": -38.1, "ωB97M-V in C-PCM": -42.7}, "energy_without_thermal_terms_by_ωB97M-V_kJ_per_mol": -24.9}, "other_saddles_or_held_points": {"about": "These are the structures' own B3LYP-D4 energies, with no thermal terms, above the reactants' complex. None is on the paths above.", "list": [{"between": ["intermediate 3", "an adduct"], "is_a_saddle": true, "energy_kJ_per_mol": 42.2, "changing_bonds_ang": ["N–H 1.23", "O–H 1.29"]}, {"between": ["the reactants' complex", "intermediate 3"], "is_a_saddle": true, "energy_kJ_per_mol": 51.3, "changing_bonds_ang": ["Si–O 2.02", "O–H 1.21", "O–H 1.22", "O–H 1.66"]}, {"between": ["intermediate 3", "an adduct"], "is_a_saddle": true, "energy_kJ_per_mol": 55.4, "changing_bonds_ang": ["O–H 1.38", "O–H 1.14", "O–H 1.09", "O–H 1.30"]}, {"between": ["intermediate 5", "intermediate 3"], "is_a_saddle": true, "energy_kJ_per_mol": 57.1, "changing_bonds_ang": ["N–H 1.22", "O–H 1.52", "O–H 1.32", "O–H 1.03"]}, {"between": ["the reactants' complex", "an adduct"], "is_a_saddle": true, "energy_kJ_per_mol": 61.6, "changing_bonds_ang": ["Si–O 1.86", "O–H 1.14", "O–H 1.31"]}]}, "starts_in_the_search": 9398, "series": ["Si–NHSiH₃, with NH₂ or OH on the centre, in which what changes is the number of OH groups on the centre", "Si(NH₂)₂(OH)–NHSiH₃ with each etchant"], "structures_ang": {"the separate cluster": ["N -0.468 0.579 2.081", "Si -0.015 0.574 0.437", "N 1.290 1.677 0.331", "O -1.118 1.071 -0.710", "N 0.180 -1.072 -0.034", "Si -0.251 -1.839 -1.521", "H -0.494 1.441 2.620", "H -1.112 -0.114 2.453", "H 1.650 1.953 -0.581", "H 2.042 1.643 1.017", "H -1.260 2.024 -0.802", "H 0.674 -1.667 0.631", "H -1.722 -1.955 -1.709", "H 0.326 -3.207 -1.509", "H 0.279 -1.109 -2.703"], "the reactants' complex": ["N -1.736 0.257 0.195", "Si -0.453 0.628 -1.086", "N -1.068 -0.269 -2.426", "O 0.934 0.117 -0.524", "N -0.531 2.328 -1.308", "Si 0.366 3.605 -0.554", "O -0.873 1.614 2.586", "O 0.922 -2.639 1.922", "O -1.654 -2.494 1.058", "O 1.541 -2.501 -0.787", "O 3.265 1.156 -1.329", "O -1.134 -3.034 -1.644", "O 1.363 0.124 2.069", "H -1.546 0.795 1.069", "H -1.763 -0.747 0.474", "H -2.009 -0.033 -2.748", "H -0.457 -0.312 -3.244", "H 2.391 0.783 -1.028", "H -1.236 2.640 -1.981", "H -0.550 4.624 0.025", "H 1.196 3.026 0.526", "H 1.254 4.310 -1.516", "H -0.016 1.121 2.539", "H -1.308 1.289 3.389", "H 1.121 -1.700 2.139", "H 1.231 -2.716 0.987", "H -2.295 -2.869 1.680", "H -0.761 -2.588 1.484", "H 1.359 -1.524 -0.726", "H -1.424 -2.967 -0.708", "H 3.511 1.788 -0.637", "H -2.684 0.511 -0.107", "H -1.163 -2.096 -1.961", "H 0.704 -2.854 -1.157", "H 2.245 0.473 2.261", "H 1.261 0.158 1.068"], "saddle 1": ["N 0.430 1.294 -2.369", "Si 0.176 0.823 -0.516", "N 1.863 0.965 -0.114", "O -0.463 -0.612 -0.778", "N -0.846 2.152 -0.117", "Si -0.858 3.214 1.242", "O -2.413 -0.631 2.380", "O 1.126 -2.287 -2.183", "O 1.347 -2.084 2.064", "O -1.128 -2.490 0.856", "O 2.998 -1.589 -0.141", "O -2.639 -0.679 -2.314", "O 0.104 0.397 1.807", "H -0.462 1.268 -2.876", "H 0.825 2.229 -2.515", "H 2.075 1.211 0.852", "H 2.422 1.562 -0.724", "H -0.873 -1.763 0.190", "H -1.567 2.354 -0.813", "H -1.458 4.504 0.809", "H 0.523 3.462 1.724", "H -1.660 2.726 2.395", "H -3.125 -0.217 1.868", "H -2.128 -1.408 1.840", "H 0.492 -1.680 -1.714", "H 1.922 -2.223 -1.621", "H 1.990 -2.018 1.323", "H 0.529 -2.445 1.655", "H -1.481 -3.226 0.336", "H 2.666 -0.645 -0.174", "H 3.961 -1.530 -0.054", "H 1.045 0.627 -2.849", "H -3.359 -0.335 -1.767", "H -1.834 -0.647 -1.722", "H 0.620 -0.428 1.977", "H -0.820 0.148 2.044"], "intermediate 1": ["N 0.633 1.830 -2.253", "Si -0.103 0.949 -0.610", "N 1.125 1.751 0.363", "O 0.157 -0.510 -1.217", "N -1.640 1.744 -0.807", "Si -2.661 2.479 0.372", "O -2.848 -1.418 0.917", "O 2.502 -1.697 -0.980", "O 0.992 -1.287 2.352", "O 3.134 0.039 1.169", "O -1.195 -2.616 -0.797", "O 1.044 -3.469 0.612", "O -0.786 0.265 1.136", "H 0.116 1.526 -3.083", "H 0.611 2.855 -2.247", "H 1.583 2.560 -0.055", "H 0.825 2.018 1.300", "H -0.670 -1.744 -1.003", "H -1.883 1.996 -1.765", "H -3.523 3.466 -0.328", "H -1.880 3.189 1.419", "H -3.559 1.525 1.077", "H -2.388 -1.959 0.221", "H -3.615 -1.023 0.476", "H 1.627 -1.212 -1.106", "H 2.949 -1.169 -0.289", "H 1.839 -0.861 2.092", "H 0.971 -2.116 1.814", "H 3.857 0.541 1.573", "H 0.189 -3.331 0.143", "H -1.444 -2.998 -1.651", "H 1.606 1.550 -2.411", "H 1.678 -2.967 0.046", "H 2.465 0.717 0.845", "H -0.112 -0.304 1.623", "H -1.596 -0.317 1.053"], "saddle 2": ["N 0.397 2.021 -2.136", "Si -0.213 1.030 -0.516", "N 1.086 1.767 0.408", "O 0.058 -0.368 -1.296", "N -1.773 1.791 -0.575", "Si -2.795 2.302 0.720", "O -2.621 -1.645 0.871", "O 2.633 -0.993 -1.860", "O 1.157 -1.240 2.233", "O 3.175 -0.016 0.759", "O -0.850 -2.554 -0.793", "O 0.682 -3.651 1.038", "O -0.748 0.180 1.134", "H -0.170 1.769 -2.952", "H 0.361 3.042 -2.053", "H 1.496 2.621 0.034", "H 0.886 1.924 1.396", "H -0.397 -1.433 -1.045", "H -2.044 2.181 -1.477", "H -3.748 3.299 0.167", "H -2.028 2.940 1.822", "H -3.592 1.203 1.326", "H -2.064 -2.098 0.159", "H -3.414 -1.318 0.420", "H 1.676 -0.769 -1.714", "H 3.042 -0.723 -1.015", "H 1.976 -0.890 1.815", "H 1.033 -2.140 1.836", "H 3.937 0.436 1.151", "H 0.120 -3.303 0.278", "H -1.054 -3.008 -1.622", "H 1.361 1.773 -2.378", "H 1.480 -4.013 0.624", "H 2.482 0.693 0.602", "H -0.009 -0.351 1.587", "H -1.521 -0.462 1.052"], "intermediate 2": ["N 0.373 2.097 -2.090", "Si -0.219 1.078 -0.492", "N 1.101 1.770 0.424", "O 0.059 -0.288 -1.375", "N -1.782 1.824 -0.527", "Si -2.831 2.229 0.787", "O -2.513 -1.685 0.756", "O 2.703 -0.757 -2.052", "O 1.190 -1.236 2.168", "O 3.201 -0.038 0.650", "O -0.736 -2.639 -0.775", "O 0.804 -3.663 1.020", "O -0.715 0.140 1.067", "H -0.204 1.875 -2.907", "H 0.341 3.115 -1.972", "H 1.513 2.636 0.077", "H 0.936 1.879 1.424", "H -0.270 -1.228 -1.102", "H -2.046 2.275 -1.403", "H -3.796 3.240 0.284", "H -2.088 2.810 1.935", "H -3.609 1.075 1.307", "H -1.899 -2.160 0.073", "H -3.284 -1.376 0.257", "H 1.740 -0.611 -1.900", "H 3.084 -0.565 -1.172", "H 2.010 -0.904 1.737", "H 1.068 -2.156 1.808", "H 3.976 0.393 1.038", "H 0.180 -3.332 0.281", "H -0.962 -3.160 -1.558", "H 1.334 1.855 -2.351", "H 0.273 -4.270 1.556", "H 2.512 0.682 0.539", "H 0.037 -0.381 1.523", "H -1.482 -0.525 0.965"], "saddle 3": ["N 0.410 2.046 -2.096", "Si -0.237 1.073 -0.474", "N 1.105 1.750 0.426", "O 0.025 -0.308 -1.361", "N -1.771 1.875 -0.566", "Si -2.863 2.276 0.713", "O -2.483 -1.581 0.807", "O 2.667 -0.862 -2.010", "O 1.129 -1.202 2.242", "O 3.166 -0.092 0.670", "O -0.890 -2.671 -0.645", "O 0.660 -3.694 1.205", "O -0.780 0.179 1.045", "H -0.164 1.826 -2.916", "H 0.412 3.066 -1.999", "H 1.534 2.602 0.068", "H 0.942 1.875 1.425", "H -0.323 -1.204 -1.061", "H -1.984 2.356 -1.439", "H -3.791 3.311 0.187", "H -2.162 2.831 1.900", "H -3.682 1.130 1.184", "H -1.808 -2.173 0.069", "H -3.258 -1.271 0.315", "H 1.708 -0.690 -1.875", "H 3.042 -0.654 -1.130", "H 1.951 -0.895 1.799", "H 0.998 -2.127 1.910", "H 3.952 0.336 1.043", "H 0.086 -3.384 0.435", "H -1.268 -3.202 -1.360", "H 1.366 1.766 -2.340", "H 1.460 -4.060 0.798", "H 2.488 0.638 0.550", "H -0.048 -0.317 1.534", "H -1.590 -0.548 0.947"], "intermediate 3": ["N 0.367 2.273 -1.834", "Si -0.165 1.436 -0.043", "N 1.546 1.483 0.360", "O -0.747 0.196 -1.034", "N -1.209 2.795 0.250", "Si -2.048 3.113 1.723", "O 0.096 -3.910 -1.632", "O 1.062 -1.446 -2.291", "O 1.094 -1.558 1.982", "O -0.672 -3.440 0.988", "O 2.792 -0.911 -0.197", "O -2.375 -1.393 0.529", "O -0.542 0.640 1.471", "H -0.444 2.376 -2.450", "H 0.798 3.199 -1.754", "H 1.734 1.464 1.362", "H 2.113 2.221 -0.054", "H -1.327 -0.445 -0.562", "H -1.302 3.520 -0.459", "H -2.769 4.403 1.539", "H -1.156 3.268 2.903", "H -3.062 2.083 2.071", "H 0.825 -4.540 -1.738", "H 0.471 -3.032 -1.909", "H 0.374 -0.841 -1.921", "H 1.806 -1.335 -1.658", "H 1.796 -1.470 1.303", "H 0.015 -2.831 1.357", "H -0.358 -3.657 0.077", "H 2.403 0.006 -0.046", "H 3.754 -0.799 -0.188", "H 1.033 1.679 -2.337", "H -1.847 -2.221 0.696", "H -3.238 -1.682 0.199", "H 0.537 -0.753 1.848", "H -1.357 0.110 1.447"], "saddle 4": ["N 2.008 1.658 1.483", "Si 1.055 1.043 0.197", "N 0.740 2.955 -0.384", "O 1.684 0.710 -1.327", "N 1.339 -0.764 0.646", "Si 2.924 -1.487 0.336", "O -2.019 -1.297 1.156", "O -0.994 -1.232 -2.992", "O -0.615 0.989 0.344", "O -0.316 -2.181 -0.638", "O -4.135 -0.351 -0.412", "O -2.237 0.971 -1.897", "O -0.316 -0.986 3.327", "H -0.178 -0.990 -3.455", "H 2.150 2.643 1.682", "H 1.596 3.466 -0.623", "H 0.274 3.490 0.355", "H -0.246 -0.039 3.517", "H 1.049 -0.921 1.622", "H 3.119 -2.593 1.306", "H 2.942 -2.041 -1.035", "H 4.026 -0.512 0.494", "H -2.841 -1.001 0.703", "H -1.037 0.180 0.711", "H -1.815 0.218 -2.379", "H 0.125 3.007 -1.202", "H 2.443 1.066 2.183", "H -1.005 -1.048 2.628", "H 0.547 -1.466 0.004", "H -1.472 -1.765 0.456", "H -3.524 0.173 -0.991", "H -4.723 0.304 -0.007", "H -1.640 1.102 -1.125", "H -0.032 -3.106 -0.616", "H 1.814 1.435 -1.952", "H -0.691 -1.631 -2.114"], "intermediate 4": ["N 0.834 -0.797 -1.897", "Si 0.340 0.542 -0.911", "N -0.479 1.381 -2.513", "O 1.325 1.882 -0.672", "N 1.212 -0.240 0.667", "Si 3.007 -0.163 0.801", "O 0.012 0.938 3.234", "O -3.226 -0.641 -1.528", "O -1.146 0.551 -0.215", "O -0.425 -2.712 1.076", "O 0.941 3.165 1.858", "O -1.304 -2.716 -1.657", "O -1.659 -0.542 1.976", "H -2.527 -0.138 -1.039", "H 0.914 -0.678 -2.905", "H -0.976 2.243 -2.266", "H -1.179 0.765 -2.938", "H -0.982 -1.973 1.461", "H 0.832 0.242 1.501", "H 3.590 -0.334 -0.544", "H 3.364 1.137 1.395", "H 3.433 -1.272 1.685", "H -0.717 0.339 2.837", "H -1.362 0.100 0.721", "H -2.095 -2.134 -1.624", "H 0.185 1.625 -3.256", "H 1.570 -1.426 -1.584", "H -2.603 -0.492 2.179", "H 0.860 -1.212 0.771", "H 0.463 0.413 3.910", "H 1.107 2.787 0.972", "H 0.634 2.394 2.386", "H -0.566 -2.075 -1.810", "H -0.760 -2.812 0.159", "H 1.337 2.588 -1.333", "H -3.954 -0.736 -0.896"], "saddle 5": ["N 0.830 -0.792 -1.903", "Si 0.324 0.545 -0.913", "N -0.484 1.387 -2.524", "O 1.317 1.881 -0.672", "N 1.217 -0.246 0.665", "Si 3.011 -0.171 0.794", "O -0.002 0.953 3.289", "O -3.203 -0.647 -1.507", "O -1.147 0.545 -0.210", "O -0.449 -2.725 1.082", "O 0.932 3.153 1.858", "O -1.287 -2.721 -1.652", "O -1.669 -0.497 1.934", "H -2.494 -0.147 -1.023", "H 0.908 -0.667 -2.910", "H -0.980 2.250 -2.277", "H -1.185 0.772 -2.949", "H -0.996 -1.977 1.451", "H 0.835 0.237 1.494", "H 3.590 -0.348 -0.552", "H 3.371 1.131 1.382", "H 3.441 -1.276 1.681", "H -0.715 0.370 2.863", "H -1.389 0.074 0.784", "H -2.078 -2.139 -1.621", "H 0.181 1.630 -3.266", "H 1.577 -1.409 -1.593", "H -2.619 -0.433 2.100", "H 0.863 -1.216 0.768", "H 0.485 0.384 3.903", "H 1.097 2.772 0.973", "H 0.633 2.385 2.394", "H -0.550 -2.079 -1.808", "H -0.767 -2.819 0.158", "H 1.322 2.592 -1.328", "H -3.920 -0.752 -0.864"], "intermediate 5": ["N 1.227 1.897 -1.229", "Si 0.365 0.404 -1.160", "N -0.526 0.891 -2.895", "O 1.022 -0.975 -1.886", "N 1.451 -0.116 0.452", "Si 3.241 -0.064 0.388", "O -0.394 -1.162 3.576", "O -3.442 0.023 -1.481", "O -1.042 0.210 -0.398", "O -1.382 -1.849 1.130", "O -1.736 2.101 1.284", "O 0.470 1.372 2.803", "O 0.409 -3.347 -0.449", "H -2.515 0.085 -1.100", "H 0.988 2.626 -1.895", "H -1.112 1.723 -2.774", "H -1.158 0.150 -3.212", "H -0.255 -2.937 0.147", "H 1.121 0.463 1.252", "H 3.711 -0.506 -0.937", "H 3.644 1.331 0.661", "H 3.772 -0.960 1.442", "H -1.117 -1.170 4.220", "H -1.281 -1.028 0.533", "H -0.316 1.732 2.329", "H 0.113 1.091 -3.672", "H 1.661 2.306 -0.406", "H 0.676 -2.601 -1.027", "H 1.144 -1.066 0.689", "H -0.809 -1.441 2.719", "H -1.481 1.403 0.600", "H -1.660 2.949 0.822", "H 0.155 0.513 3.170", "H -2.318 -2.096 1.086", "H 0.829 -1.136 -2.820", "H -3.456 -0.817 -1.961"], "saddle 6": ["N 0.925 1.744 0.115", "Si 0.464 0.108 0.479", "N -0.146 0.599 2.230", "O -0.871 -0.583 -0.059", "N 1.428 -0.342 -1.662", "Si 0.339 -0.055 -3.018", "O -2.746 -1.427 1.671", "O 1.899 -3.323 -0.071", "O 1.681 -0.839 1.068", "O -2.541 2.200 1.741", "O -2.773 1.100 -0.767", "O 3.551 2.131 1.124", "O -0.706 -3.104 -0.810", "H 0.392 2.476 0.585", "H 1.049 2.020 -0.856", "H -0.979 1.217 2.180", "H -0.426 -0.232 2.760", "H -0.803 -2.139 -0.538", "H -2.389 3.155 1.690", "H -0.342 1.243 -2.808", "H -0.638 -1.160 -3.082", "H 1.081 0.012 -4.305", "H -2.045 -1.099 1.042", "H -3.141 -0.622 2.035", "H 2.449 -3.468 -0.856", "H 0.565 1.077 2.792", "H 2.304 0.187 -1.715", "H -1.287 -3.596 -0.211", "H 1.700 -1.326 -1.594", "H -2.669 1.907 0.804", "H -2.034 0.448 -0.573", "H -2.439 1.652 -1.490", "H 3.700 3.087 1.092", "H 2.630 2.009 0.773", "H 1.854 -1.704 0.625", "H 0.961 -3.353 -0.396"], "the products' complex": ["N 2.302 0.272 -1.873", "Si 1.148 1.420 -0.703", "N 0.188 2.652 0.547", "O 2.047 2.781 -1.118", "N -0.134 -2.158 0.699", "Si 1.455 -2.828 0.912", "O -2.132 0.496 2.213", "O -2.545 0.980 -0.389", "O 1.731 0.517 0.569", "O -3.357 -1.372 -1.772", "O -0.185 1.031 -1.496", "O 0.471 0.535 3.001", "O -0.659 -1.509 -2.033", "H 2.249 0.537 -2.860", "H 3.293 0.263 -1.613", "H -0.268 3.401 0.020", "H 0.804 3.105 1.229", "H -0.481 -1.887 -1.137", "H -0.237 -1.168 0.924", "H 2.321 -2.468 -0.236", "H 2.143 -2.398 2.159", "H 1.290 -4.303 0.947", "H -2.307 0.666 1.243", "H -3.766 -1.197 -2.632", "H -1.625 1.033 -0.814", "H -0.549 2.179 1.077", "H 1.979 -0.698 -1.818", "H -2.672 1.146 2.687", "H -0.901 -2.673 1.133", "H -2.385 -1.474 -1.960", "H 2.733 2.684 -1.792", "H -0.450 -0.532 -1.893", "H -0.486 0.501 2.743", "H 0.653 -0.324 3.409", "H 1.295 0.581 1.451", "H -2.964 0.209 -0.827"]}, "run_times": ["search by a learned potential (OrbMol-v2) plus a model of solvation (36 atoms): 1,192 s on 32 vCPUs (AMD EPYC).", "convergence of saddles, with the descents to their ends, by B3LYP-D4 in C-PCM water, in PySCF, 12 runs (36 atoms): 482 to 1,211 s each on 16 vCPUs (AMD EPYC, Intel Xeon).", "relaxation of the lowest candidates by B3LYP-D4 in C-PCM water, in PySCF, 8 runs (36 atoms): 69 to 1,026 s each on 16 vCPUs (AMD EPYC, Intel Xeon).", "vibrations by B3LYP-D4 in C-PCM water, in PySCF, 13 runs (36 atoms): 1,054 to 1,839 s each on 32 vCPUs (AMD EPYC, Intel Xeon).", "def2-TZVPD single points in PySCF, in four functionals in SMD water, and in ωB97M-V also in C-PCM and a vacuum, 19 runs (36 atoms): 692 to 1,232 s each on 8 vCPUs (AMD EPYC, Intel Xeon).", "search by a learned potential (OrbMol-v2) plus a model of solvation, 3 runs (11 to 21 atoms): 59 to 900 s each on 16 vCPUs (AMD EPYC, Intel Xeon).", "relaxation of the lowest candidates by B3LYP-D4 in C-PCM water, in PySCF, 5 runs (3 to 21 atoms): 17 to 242 s each on 4 vCPUs (AMD EPYC).", "vibrations by B3LYP-D4 in C-PCM water, in PySCF, 2 runs (15 to 21 atoms): 123 to 243 s each on 16 vCPUs (AMD EPYC).", "search by a learned potential (OrbMol-v2) plus a model of solvation, 2 runs (3 to 7 atoms): 10 to 22 s each on 4 vCPUs (AMD EPYC).", "vibrations by B3LYP-D4 in C-PCM water, in PySCF, 3 runs (3 to 11 atoms): 7 to 155 s each on 4 vCPUs (AMD EPYC).", "def2-TZVPD single points in PySCF, in four functionals in SMD water, and in ωB97M-V also in C-PCM and a vacuum, 5 runs (3 to 21 atoms): 18 to 243 s each on 4 vCPUs (AMD EPYC)."]}